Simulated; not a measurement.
{"formula": "HfTiO4", "space_group": "P2/c", "property": "spin–orbit splittings at the band edges", "method": {"name": "r²SCAN with spin–orbit coupling", "program": "dft", "known_error": "In our tests on 11 semiconductors with no atom heavier than tellurium, r²SCAN's split-off energies were typically 5% under the measured ones (in Carrier and Wei, arXiv:cond-mat/0403409), while its gaps are usually too narrow, and its spin splittings have had only one test against measurement (Sakano et al., arXiv:1205.3005)."}, "notes": ["The bands, and so the gap, were made self-consistent with spin–orbit coupling, with no atom moved.", "The crystal has an inversion, which with time reversal keeps every level twofold, so no band's spins are split.", "Coordinates of k are in the reciprocal axes of the conventional cell.", "The remaining notes are on the crystal's structure and ground state.", "In a wide-gap oxide of Ti, V, Nb, Ta, Mo or W, the gap in r²SCAN is typically 0 to 15% below the measured edge of absorption, by our tests."], "structure": {"cell": {"a": 4.884, "b": 5.162, "c": 5.021, "beta": 97.01}, "sites": [["Hf", "2e", 0, 0.2369, 0.25], ["Ti", "2f", 0.5, 0.697, 0.25], ["O", "4g", 0.2377, 0.0763, 0.5902], ["O", "4g", 0.2544, 0.4356, 0.9942]], "relaxed_in": "r²SCAN", "starting_structure": "a calculated one from the Alexandria database"}, "values": {"r²SCAN_gap_without_the_coupling_eV": 3.54, "r²SCAN_gap_with_the_coupling_eV": 3.52, "valence_top_at": "Γ", "conduction_bottom_at": "near k = (0.4, 0.5, 0.39)", "valence_spin_splitting_meV": 0, "valence_spin_splitting_coefficient_α_eV_Å": 0, "conduction_spin_splitting_meV": 0, "conduction_spin_splitting_coefficient_α_eV_Å": 0}, "measured": ["Measured on HfTiO4 (orthorhombic, Pbcn): optical gap 3.42 eV (film, as deposited, indirect allowed transition, XPS Hf:Ti 0.48:0.52, optical absorption).", "Measured on HfTiO4 (orthorhombic, Pbcn): optical gap 3.42 eV (film, annealed, indirect allowed transition, XPS Hf:Ti 0.38:0.62, optical absorption).", "Measured on HfTiO4 (orthorhombic, Pbcn): optical gap 3.42 eV (nanostructure, nanocrystalline sputtered film, allowed indirect transition, optical transmission)."], "ground_state": {"method": "r²SCAN", "program": "dft", "energy_above_hull_meV_per_atom": 17, "magnetic_order": "none"}, "notes_on_the_results": {"notes": ["Without the coupling, the valence edge at Γ has three levels within 200 meV. With it, the second pair of levels there lies 28 meV lower than the first, and the third 210 meV lower. The closest fit to one threefold level has a split-off energy of 40 meV. That doesn't count as a value, since unrelated levels can fit so small an energy by chance.", "Without the coupling, the conduction edge isn't a threefold level that lies clear of the other bands, so it gets no split-off energy."]}, "run_times": {"this_property": ["r²SCAN+SOC single point with band energies (12 atoms, 90 k-points, with a search for the band edges): 1.7 min on 16 vCPUs (AMD EPYC)."]}}